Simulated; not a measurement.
{"formula": "Sr2ZrIrO6", "space_group": "I4/m", "property": "magnetic ground state among collinear orders", "method": {"name": "r²SCAN", "program": "The DFT code, and the DFT code for spin–orbit coupling, in r²SCAN's locally collinear form", "known_error": "On oxides and halides that come out as metals without a U in our tests, it told rightly whether a magnet has a net moment or is an antiferromagnet in 25 of 44, and gave moments to 32 of 38 that have no magnetic order. Its competing phases and elements may have used any of our builds. Put on one zero, their energies agreed within 0.13 meV per atom in nine of ten, but about one magnetic run in fifty ended in another state."}, "notes": ["The moments are spins alone, and a site's is that within a sphere whose radius is about 0.4 of its atom's shortest bond. That holds only a third to three quarters of a 4d or 5d ion's spin.", "A label such as O1 counts that element's sites, in the structure's order.", "The values with spin–orbit coupling rest on a further run, with no atom moved and the spins started along c. All the others leave it out.", "Without a U, r²SCAN can turn an insulating oxide or halide with moments into a metal.", "The magnetic orders were compared without spin–orbit coupling, which is strong on Ir, and can change which is lowest.", "r²SCAN can give a metal moments that are too large, or that the real one lacks, and can choose the wrong order."], "caution": "Some of these results are doubtful; see the notes after them.", "values": {"magnetic_order": "ferromagnetic", "kind_of_order_is_decided_in_this_method": true, "net_moment_μB_per_formula_unit": 1.0, "magnetisation_T": 0.089, "site_moments_μB": {"Ir": 0.46, "O1": 0.05, "O2": 0.07}, "spin_polarisation_at_fermi_level_percent": -100, "whole_band_gap_of_the_insulating_spin_eV": 2.48, "with_spin_orbit": {"sizes_of_spin_moments_μB": {"Ir": 0.03}, "net_spin_moment_μB_per_formula_unit": 0.07}, "without_it_on_the_same_k_points": {"sizes_of_spin_moments_μB": {"Ir": 0.46}, "net_spin_moment_μB_per_formula_unit": 1.0}, "list_of_orders": [{"order": "parallel spins", "energy_meV_per_magnetic_atom": 0}, {"order": "spins opposed in 1/4 of the Ir–Ir pairs at 5.66 Å and 1/4 at 5.71 Å", "energy_meV_per_magnetic_atom": 11.2}, {"order": "spins opposed in half of the Ir–Ir pairs at 5.66 Å and half at 5.71 Å", "energy_meV_per_magnetic_atom": 30}, {"order": "spins opposed in none of the Ir–Ir pairs at 5.66 Å and all at 5.71 Å (0.3 μB on Ir)", "energy_meV_per_magnetic_atom": 42}, {"order": "spins opposed in all of the Ir–Ir pairs at 5.66 Å and half at 5.71 Å (0.2 μB on Ir)", "energy_meV_per_magnetic_atom": 53}]}, "structure": {"cell": {"a": 5.663, "c": 8.141}, "sites": [["Sr", "4d", 0, 0.5, 0.25], ["Zr", "2a", 0, 0, 0], ["Ir", "2b", 0, 0, 0.5], ["O", "4e", 0, 0, 0.2538], ["O", "8h", 0.2142, 0.2959, 0]], "relaxed_in": "r²SCAN", "starting_structure": "a calculated one, made by putting other elements into a structure from the Materials Project or the Crystallography Open Database and relaxing it with the learned potential PET-OMat"}, "ground_state": {"method": "r²SCAN", "program": "The DFT code, and the DFT code for spin–orbit coupling, in r²SCAN's locally collinear form", "energy_above_hull_meV_per_atom": 0}, "notes_on_the_results": {"notes": ["By their coarse meshes of k-points, the list's energies can be several meV off.", "The polarisation is averaged over about 0.1 eV, and is negative since it favours the minority spin.", "This is the lowest state found from 13 collinear starts. The list's distances and energies, per Ir, are from rougher runs with fewer k-points, on the structure relaxed from parallel spins. With the two compared states relaxed and with the full k-points, the best other state of short period (spins opposed in half of the pairs at 5.66 Å and half at 5.71 Å) lies 21 meV per Ir higher. An order that turns over less often, as with two layers up and two down, or unevenly, as with one spin in four, lies closer to parallel spins, at +7.5 meV per Ir with the full k-points, but isn't counted as the best other state. The list leaves out the state without moments, which lies at +59.", "The best other state, which lay at +30 meV per Ir in the rougher runs, has relaxed into a structure that differs from the ground state's by a strain of up to 1.0% and shifts of up to 0.25 Å. A start with parallel spins that is relaxed from there reaches no clearly lower form.", "The Ir ions lie on a symmetry axis and, by a rough count from the net moment, may have their d level partly filled. Uniform strains that split it led to no clearly lower state, but no run started from a Jahn–Teller distortion that alternates from ion to ion. So r²SCAN could have missed a gap that needs such a distortion, or an order of the orbitals or charges.", "It is a half-metal, with its gap in the majority spin.", "Its states at the Fermi level have no value with spin–orbit coupling, since the ground state and the further runs with it and without it don't all have the same net moment, which may or may not be the coupling's doing.", "The run with the coupling was started afresh, and also from larger moments. The starts ended within 0.1 meV per atom of each other, and the first is given.", "With spin–orbit coupling, Ir's spin density can point many ways within each atom, and r²SCAN has no unique form for that. The run with it takes the locally collinear form, which follows the spin's direction at each point. The gap and Ir's spin can depend strongly on that choice, and on the code. The projected form, which is the DFT code's default and takes only the spin along one axis, tends to give narrower gaps, and the multicollinear form wider ones. None is known to be the most accurate.", "The integral of the spin density's size, whatever its direction, is 0.82 μB per formula unit with the coupling and 1.11 without it."]}}